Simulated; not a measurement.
{"formula": "Li5CoF8", "space_group": "Cmmm", "property": "electric field gradients and quadrupole couplings", "method": {"name": "r²SCAN+U (U = 2.3 eV on Co)", "program": "dft", "known_error": "In our tests on 74 crystals, none a known magnet or with a U, 83 quadrupole couplings lay typically 10% from the measured ones, but small ones can be far off, and in four salts with nearly degenerate d orbitals Fe's Mössbauer splittings were mostly 1.6 to 3 times too large."}, "notes": ["The gradients are for atoms at rest. Vzz is the tensor's principal value of largest size. A coupling is the size of eQVzz/h, for the isotope's tabulated quadrupole moment Q (Stone, IAEA, INDC(NDS)-0833, 2021). A site's number counts its element's sites in the structure's order.", "The remaining notes are on the crystal's structure and ground state.", "In a compound of low-spin Fe, Co or Ni without moments, the gap in r²SCAN+U can be too wide as well as too narrow."], "values": {"sites": {"Li1": {"Vzz_1e21_V_per_m2": -0.106, "asymmetry": 0.25, "isotope": "7Li", "quadrupole_coupling_size_MHz": 0.102, "highest_NQR_line_MHz": 0.052}, "Li2": {"Vzz_1e21_V_per_m2": -0.027, "asymmetry": 0.58, "isotope": "7Li", "quadrupole_coupling_size_MHz": 0.026, "highest_NQR_line_MHz": 0.014}, "Co": {"Vzz_1e21_V_per_m2": 1.45, "asymmetry": 0.53, "Vzz_axis": "along b (towards a neighbouring F)", "isotope": "59Co", "quadrupole_coupling_size_MHz": 14.7, "highest_NQR_line_MHz": 3.06}, "F1": {"Vzz_1e21_V_per_m2": -1.9, "asymmetry": 0.22}, "F2": {"Vzz_1e21_V_per_m2": 10.4, "asymmetry": 0.06}, "F3": {"Vzz_1e21_V_per_m2": 12.0, "asymmetry": 0.27}}}, "structure": {"cell": {"a": 5.677, "b": 8.097, "c": 5.759}, "sites": [["Li", "2a", 0, 0, 0], ["Li", "8m", 0.25, 0.25, 0.2304], ["Co", "2d", 0, 0, 0.5], ["F", "4i", 0, 0.2364, 0], ["F", "4j", 0, 0.2274, 0.5], ["F", "8o", 0.2229, 0, 0.2688]], "relaxed_in": "r²SCAN+U (U = 2.3 eV on Co)", "starting_structure": "a calculated one, made by putting other elements into a structure from the Materials Project or the Crystallography Open Database and relaxing it with the learned potential PET-OMat"}, "ground_state": {"method": "r²SCAN+U", "program": "dft", "energy_above_hull_meV_per_atom": 30, "magnetic_order": "none"}, "notes_on_the_results": {"notes": ["By Löwdin's projections, Co's d orbitals hold 7.09 electrons, and dxy + dx²−y² − (dxz + dyz)/2 − dz² is +0.02, with z along the axis of Vzz. These counts move charge from anions to cations, so they compare only between sites with like neighbours, and to about 0.03 electron. A positive imbalance makes Vzz more positive, but uneven p orbitals, which aren't counted, often outweigh it."]}, "run_times": {"this_property": ["r²SCAN+U single point with electric field gradients (14 atoms, 300 k-points): 20 s on 4 vCPUs (Intel Xeon).", "r²SCAN+U single point (14 atoms, 300 k-points): 33 s on 4 vCPUs (Intel Xeon).", "Together these used 3.5 vCPU-minutes."]}}